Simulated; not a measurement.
{"what": "The passage of one Fe atom through monolayer InSe with no defect.", "series": ["Metals through monolayer InSe with no defect (the metal changes)", "Fe through openings in monolayer InSe (the opening changes)", "Fe through sheets with no defect (the sheet changes)"], "method": "Plane-wave PAW DFT in our DFT code, with a smooth cutoff about 510 eV, Gaussian smearing of 0.01 eV, a dipole correction and a search for lower electronic states at each minimum and top. Structures, and every value that names no other method, are from r²SCAN+rVV10 on Γ alone, at its own lattice constant. The values of HSE06+rVV10, rev-vdW-DF2, RPBE are single points at those structures, and not their own minima or saddles. HSE06's rVV10 has our DFT code's own fitted damping. RPBE has no dispersion. Each value under energies includes the change that r²SCAN+rVV10 gave on a Γ-centred 3×3 k-mesh. The periodic cell is neutral, with one guest, and the sheet free-standing, with no substrate, metal film or field. Energies are static, with no zero-point or thermal terms, and with collinear spin and no spin–orbit coupling.", "search": "The learned potential PET-MAD-S 1.6 proposed the structures: it dropped the atom on up to ten spots of each face (or of one, where they're alike) and put it at 16 random places in the sheet, all within 2.9 Å of the cell's middle, and relaxed 3 ways through, of which 2 had their minima relaxed in DFT. The minima and tops given here were then relaxed in r²SCAN+rVV10, with every atom free and the cell fixed, the tops by a climbing elastic band. The atom was also dropped on any of the usual sites that those lacked in r²SCAN+rVV10 itself. The path is the lowest over all those hops, which may be joined through copies by symmetry. Hops that looked far lower than the highest weren't climbed. No search was made for a path on which one of the sheet's atoms goes on in the guest's place, so a lower route may exist. Bands were split at their relaxed dips, which then count as stops.", "lab_check": "The barriers are unchecked, as we found no measured one for a metal's passage through a known opening. Against related measurements, mostly on supported sheets or bulk crystals, r²SCAN+rVV10 missed two of our marks. Taking a top under the free atom's energy plus 0.3 eV as passable, it gave 4 of 5 reported outcomes (3 of them inferred with DFT's help), but not the only one that was blocked, Au at bilayer silica. For K on graphene it gave a binding 46% (0.46 eV) stronger, and a height just over 7% lower, than those on graphite, against marks of 25% and 7%. It met our marks on 6 bond lengths in graphene's holes (1.2% off on average; 4 are EXAFS fits of N-doped carbon powders) and on adatoms' sites and magnetism (5 of 6 right, but not Co's site).", "known_errors": "The search can miss a lower path or minimum. A second one, with other random starts and twice the effort, moved 5 of 58 random cases' barriers by over 0.1 eV: one down by 0.4 eV (53%), and four up by 8 to 14%. Another learned potential led DFT to a barrier over 0.1 eV lower in 2 of 27 (by 4 to 5%), and to such a deeper minimum in 1 of 28 (by 7% of its binding). Cells about twice as large moved 10 barriers by 0.05 eV on average (1.5% of their mean, but 45% of the smallest), and their binding energies by up to 7%, though the cases that depend most on the k-mesh weren't among them. In 4 cases VASP, on the same structures, differed by up to 0.02 eV in the barrier (at most 8%) and up to 0.13 eV in the binding energy (29% of that one).", "definitions": "A minimum counts if the guest has pulled none of the sheet's atoms from its place, or else only where no other was found. A landing is the lowest such one that an atom dropped from that side relaxed into, which can lie within the sheet, or at which the proposed paths stopped at over 3.2 Å from the middle on that side, if the way from there has the same top. A barrier is the path's top over that landing, so it leaves out the energy to get away again afterwards. The binding energy is the free atom's and the empty sheet's, less that of the deepest minimum that counts, which needn't lie on the path. A height is over the sheet's middle plane, as that lies about the atom. The solid metal is bcc Fe. An atom is out of its place if it has lost over half of its bonds or, except at a landing, if the guest has taken its site. Such exchanges weren't searched for, and can lie much deeper. Where the atom slides on from such a landing, over humps of under 0.1 eV, to a minimum that still lies over 0.2 Å on its side, that is the landing instead.", "empty_sheet": {"cell": "In32Se32", "unstrained_lattice_constant_A": 4.007, "faces_are_alike": true, "widest_straight_channel_radius_to_the_nuclei_A": 2.31, "cell_moment_muB": {"r²SCAN+rVV10": 0.0, "HSE06+rVV10": 0.0, "rev-vdW-DF2": 0.0, "RPBE": 0.0}, "highest_filled_and_lowest_empty_level_from_the_upper_vacuum_eV": {"r²SCAN+rVV10": [-6.32, -4.19], "HSE06+rVV10": [-6.59, -4.11]}}, "free_atom_moment_muB": {"r²SCAN+rVV10": 4.0, "HSE06+rVV10": 4.0, "rev-vdW-DF2": 4.0, "RPBE": 4.0}, "outcome": "From above the atom can stop at a height of 2.9 Å, but a way that never rises more than 0.1 eV above that leads on to a minimum that is 0.45 eV lower, in r²SCAN+rVV10 on the coarser k-mesh, if the spin changes freely. So that minimum is taken as the landing. A trap lies on the path, out of which the atom has to climb about 1.2 eV in r²SCAN+rVV10, more than the barrier from above.", "energies": {"barrier_from_above_eV": {"r²SCAN+rVV10": 0.89, "HSE06+rVV10": 0.7, "rev-vdW-DF2": 0.84, "RPBE": 0.92}, "binding_energy_eV": {"r²SCAN+rVV10": 2.61, "HSE06+rVV10": 1.69, "rev-vdW-DF2": 2.81, "RPBE": 2.17}, "top_over_the_free_atom_eV": {"r²SCAN+rVV10": -1.38, "HSE06+rVV10": -0.67, "rev-vdW-DF2": -1.7, "RPBE": -1.0}, "top_over_the_deepest_minimum_eV": {"r²SCAN+rVV10": 1.23, "HSE06+rVV10": 1.02, "rev-vdW-DF2": 1.11, "RPBE": 1.18}, "deepest_minimum_over_the_solid_metal_eV": {"r²SCAN+rVV10": 2.27}, "top_over_the_solid_metal_eV": {"r²SCAN+rVV10": 3.51}}, "agreement": {"barrier_from_above": "The 4 functionals span 0.22 eV (25% of r²SCAN+rVV10's value), and agree on the sign.", "binding_energy": "The 4 functionals span 1.12 eV (43% of r²SCAN+rVV10's value), and agree on the sign.", "top_over_the_free_atom": "The 4 functionals span 1.03 eV (75% of r²SCAN+rVV10's value), and agree on the sign."}, "landing_from_above": {"height_A": 2.64, "nearest_neighbours_A": {"Se": [2.43, 2.44, 2.44], "In": [2.62, 2.62, 2.63]}, "guest_hirshfeld_moment_muB": 2.45, "guest_bader_charge_e": 0.4, "largest_move_of_a_sheet_atom_A": 0.28, "cell_moment_muB": {"r²SCAN+rVV10": 2.0, "HSE06+rVV10": 2.0, "rev-vdW-DF2": 2.0, "RPBE": 2.0}, "highest_filled_and_lowest_empty_level_from_the_upper_vacuum_eV": {"r²SCAN+rVV10": [-5.14, -4.24], "HSE06+rVV10": [-5.02, -4.15]}}, "deepest_minimum": {"height_A": -0.0, "nearest_neighbours_A": {"In": [2.65, 2.65, 2.65, 2.65, 2.65, 2.65]}, "guest_hirshfeld_moment_muB": 2.13, "guest_bader_charge_e": -0.01, "largest_move_of_a_sheet_atom_A": 0.39, "cell_moment_muB": {"r²SCAN+rVV10": 2.0, "HSE06+rVV10": 2.0, "rev-vdW-DF2": 2.0, "RPBE": 2.0}, "highest_filled_and_lowest_empty_level_from_the_upper_vacuum_eV": {"r²SCAN+rVV10": [-5.27, -4.27], "HSE06+rVV10": [-5.68, -4.19]}}, "top_of_the_path": {"height_A": 1.73, "nearest_neighbours_A": {"Se": [2.38, 2.6, 2.62], "In": [2.5, 2.55, 2.82]}, "guest_hirshfeld_moment_muB": 2.5, "guest_bader_charge_e": 0.4, "largest_move_of_a_sheet_atom_A": 0.67, "cell_moment_muB": {"r²SCAN+rVV10": 2.0, "HSE06+rVV10": 2.0, "rev-vdW-DF2": 2.0, "RPBE": 2.0}, "highest_filled_and_lowest_empty_level_from_the_upper_vacuum_eV": {"r²SCAN+rVV10": [-5.1, -4.34], "HSE06+rVV10": [-5.16, -4.21]}, "energy_of_bending_the_sheet_alone_eV": 1.65}, "path": {"about": "From above to below, in r²SCAN+rVV10, without the finer mesh. Energies count from the landing from above, and the images' include the smearing's entropy.", "steps": [{"minimum_eV": 0.0, "height_A": 2.64, "nearest_neighbours_A": {"Se": [2.43, 2.44, 2.44], "In": [2.62, 2.62, 2.63]}}, {"hop": "a copy of another by symmetry", "top_eV": 0.86, "images_height_A": [2.64, 2.41, 1.73, 1.11, 0.59, 0.44, 0.05, 0.0, 0.0], "images_eV": [0.0, 0.27, 0.86, 0.76, 0.43, 0.42, 0.39, -0.01, -0.37], "images_cell_moment_muB": [2.0, 2.0, 2.0, 2.0, 2.0, 2.0, 2.0, 2.0, 2.0]}, {"minimum_eV": -0.37, "height_A": -0.0, "nearest_neighbours_A": {"In": [2.65, 2.65, 2.65, 2.65, 2.65, 2.65]}}, {"hop": "climbed", "top_eV": 0.86, "images_height_A": [-0.0, -0.0, -0.05, -0.44, -0.59, -1.11, -1.73, -2.41, -2.64], "images_eV": [-0.37, -0.01, 0.39, 0.42, 0.43, 0.76, 0.86, 0.27, 0.0], "images_cell_moment_muB": [2.0, 2.0, 2.0, 2.0, 2.0, 2.0, 2.0, 2.0, 2.0]}, {"minimum_eV": 0.0, "height_A": -2.64, "nearest_neighbours_A": {"Se": [2.43, 2.44, 2.44], "In": [2.62, 2.62, 2.63]}}], "higher_paths_tops_eV": [0.98]}, "structures": {"about": "Cartesian positions in Å, from r²SCAN+rVV10, of the guest and of 24 of the sheet's atoms about its way.", "cell": [[16.03, 0.0, 0.0], [-8.015, 13.882, 0.0], [0.0, 0.0, 19.0]], "empty": ["In 0.00 2.31 1.39", "In 0.00 2.31 -1.39", "Se 2.00 1.16 2.67", "Se 2.00 1.16 -2.67", "Se 0.00 4.63 2.67", "Se 0.00 4.63 -2.67", "In 2.00 -1.16 1.39", "In 2.00 -1.16 -1.39", "Se 4.01 -2.31 2.67", "Se 4.01 -2.31 -2.67", "In 4.01 2.31 1.39", "In 4.01 2.31 -1.39", "Se -4.01 -2.31 2.67", "Se -4.01 -2.31 -2.67", "In -4.01 2.31 1.39", "In -4.01 2.31 -1.39", "Se -2.00 1.16 2.67", "Se -2.00 1.16 -2.67", "In 0.00 -4.63 1.39", "In 0.00 -4.63 -1.39", "In -2.00 -1.16 1.39", "In -2.00 -1.16 -1.39", "Se 0.00 -2.31 2.67", "Se 0.00 -2.31 -2.67"], "landing_from_above": ["Fe 0.00 -0.01 2.67", "In 0.00 2.27 1.36", "In 0.00 2.34 -1.43", "Se 2.09 1.21 2.92", "Se 2.00 1.15 -2.70", "Se 0.00 4.59 2.65", "Se 0.00 4.65 -2.71", "In 1.97 -1.14 1.35", "In 2.03 -1.17 -1.44", "Se 3.98 -2.29 2.65", "Se 4.03 -2.33 -2.71", "In 3.99 2.30 1.39", "In 3.98 2.30 -1.40", "Se -3.97 -2.29 2.65", "Se -4.03 -2.33 -2.71", "In -3.99 2.30 1.39", "In -3.98 2.30 -1.40", "Se -2.09 1.21 2.92", "Se -2.00 1.15 -2.70", "In 0.00 -4.61 1.39", "In 0.00 -4.60 -1.41", "In -1.97 -1.14 1.35", "In -2.03 -1.17 -1.44", "Se 0.00 -2.42 2.92", "Se 0.00 -2.31 -2.70"], "deepest_minimum": ["Fe -1.95 1.12 0.00", "In -0.11 2.28 1.51", "In -0.11 2.28 -1.51", "Se 2.00 1.17 2.64", "Se 2.00 1.17 -2.64", "Se 0.00 4.64 2.67", "Se 0.00 4.64 -2.67", "In 2.00 -1.15 1.39", "In 2.00 -1.15 -1.39", "Se 4.00 -2.31 2.67", "Se 4.00 -2.31 -2.67", "In 4.02 2.33 1.39", "In 4.02 2.33 -1.39", "Se -4.02 -2.32 2.67", "Se -4.02 -2.32 -2.67", "In -3.86 2.23 1.48", "In -3.86 2.23 -1.48", "Se -1.99 1.15 3.06", "Se -1.99 1.15 -3.06", "In -0.01 -4.64 1.39", "In -0.01 -4.64 -1.39", "In -2.03 -1.04 1.51", "In -2.03 -1.04 -1.51", "Se -0.02 -2.32 2.64", "Se -0.02 -2.32 -2.64"], "top_of_the_path": ["Fe 0.17 -0.32 1.76", "In 0.09 2.44 1.20", "In -0.04 2.43 -1.57", "Se 1.96 1.26 2.79", "Se 1.97 1.12 -2.61", "Se 0.04 4.64 2.65", "Se -0.04 4.75 -2.80", "In 2.44 -1.37 1.77", "In 1.54 -0.95 -0.96", "Se 4.37 -2.50 2.94", "Se 3.71 -2.17 -2.27", "In 4.01 2.27 1.44", "In 3.95 2.30 -1.35", "Se -3.90 -2.30 2.60", "Se -4.22 -2.39 -2.95", "In -3.94 2.27 1.26", "In -4.02 2.33 -1.52", "Se -1.86 1.15 2.50", "Se -2.03 1.23 -2.84", "In 0.07 -4.60 1.45", "In -0.04 -4.57 -1.34", "In -2.11 -1.23 1.04", "In -2.23 -1.17 -1.73", "Se 0.09 -2.41 2.91", "Se -0.04 -2.29 -2.66"]}, "run_times": ["relaxation with r²SCAN+rVV10 in our DFT code (4 atoms): 9 s on 8 vCPUs (AMD EPYC).", "starting structures, relaxed by the learned potential PET-MAD-S 1.6 (64 atoms): 29 s on 4 vCPUs (AMD EPYC).", "r²SCAN+rVV10 relaxations in our DFT code, with searches for lower electronic states, 11 runs (64 to 65 atoms): 48 to 1,295 s each on 16 vCPUs (AMD EPYC, Intel Xeon).", "a search for resting places and paths, by the learned potential PET-MAD-S 1.6 (65 atoms): 445 s on 8 vCPUs (AMD EPYC).", "r²SCAN+rVV10 climbing elastic band in our DFT code, with a search for lower electronic states at its top, 5 runs (65 atoms): 3,426 to 6,744 s each on 16 vCPUs (AMD EPYC, Intel Xeon).", "single points in our DFT code, with searches for lower electronic states, by r²SCAN+rVV10, rev-vdW-DF2, RPBE, 5 runs (1 to 65 atoms): 302 to 1,109 s each on 16 vCPUs (AMD EPYC, Intel Xeon).", "HSE06+rVV10 single point in our DFT code, started from r²SCAN+rVV10's, with searches for lower electronic states, 3 runs (65 atoms): 35 to 61 s each on one H100.", "single points in our DFT code, with searches for lower electronic states, by r²SCAN+rVV10 (64 atoms): 43 s on 16 vCPUs (AMD EPYC).", "HSE06+rVV10 single point in our DFT code, started from r²SCAN+rVV10's, with searches for lower electronic states, 2 runs (1 to 64 atoms): 26 to 28 s each on one H200.", "r²SCAN+rVV10 relaxation of the solid metal in our DFT code (1 atoms): 9 s on 8 vCPUs (AMD EPYC)."]}